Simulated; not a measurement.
{"formula": "Zr3V2Ga6", "space_group": "Pmmn", "property": "electric field gradients and quadrupole couplings", "method": {"name": "r²SCAN", "program": "dft", "known_error": "In our tests on 74 crystals, none a known magnet or with a U, 83 quadrupole couplings lay typically 10% from the measured ones, but small ones can be far off, and in four salts with nearly degenerate d orbitals Fe's Mössbauer splittings were mostly 1.6 to 3 times too large."}, "notes": ["The gradients are for atoms at rest. Vzz is the tensor's principal value of largest size. A coupling is the size of eQVzz/h, for the isotope's tabulated quadrupole moment Q (Stone, IAEA, INDC(NDS)-0833, 2021). A site's number counts its element's sites in the structure's order.", "The gradients are those of the magnetic state, whose order, uneven filling of the orbitals or slight distortion can give a site a gradient or an asymmetry that the structure's symmetry forbids. Where it makes a site's atoms differ, the largest is given. An NQR line leaves out the hyperfine field of that order, which would split it."], "caution": "Some of these results are doubtful; see the notes after them.", "values": {"sites": {"Zr1": {"Vzz_1e21_V_per_m2": 3.47, "asymmetry": 0.68, "isotope": "91Zr", "quadrupole_coupling_size_MHz": 14.8, "highest_NQR_line_MHz": 4.12}, "Zr2": {"Vzz_1e21_V_per_m2": 4.2, "asymmetry": 0.34, "isotope": "91Zr", "quadrupole_coupling_size_MHz": 17.9, "highest_NQR_line_MHz": 5.25}, "V": {"Vzz_1e21_V_per_m2": 4.45, "asymmetry": 0.71, "isotope": "51V", "quadrupole_coupling_size_MHz": 5.59, "highest_NQR_line_MHz": 1.13}, "Ga1": {"Vzz_1e21_V_per_m2": 11.1, "asymmetry": 0.88, "Vzz_axis": "along a", "isotope": "69Ga", "quadrupole_coupling_size_MHz": 45.9, "highest_NQR_line_MHz": 25.7}, "Ga2": {"Vzz_1e21_V_per_m2": 10.6, "asymmetry": 0.89, "Vzz_axis": "along c", "isotope": "69Ga", "quadrupole_coupling_size_MHz": 43.6, "highest_NQR_line_MHz": 24.6}, "Ga3": {"Vzz_1e21_V_per_m2": 9.34, "asymmetry": 0.31, "Vzz_axis": "at 86° to its shortest bond (to V)", "isotope": "69Ga", "quadrupole_coupling_size_MHz": 38.6, "highest_NQR_line_MHz": 19.6}, "Ga4": {"Vzz_1e21_V_per_m2": -4.9, "asymmetry": 0.63, "Vzz_axis": "along b", "isotope": "69Ga", "quadrupole_coupling_size_MHz": 20.3, "highest_NQR_line_MHz": 10.8}}}, "structure": {"origin_choice": 2, "cell": {"a": 5.448, "b": 8.868, "c": 7.799}, "sites": [["Zr", "2a", 0.25, 0.25, 0.2262], ["Zr", "4e", 0.25, 0.529, 0.6468], ["V", "4c", 0, 0, 0], ["Ga", "2a", 0.25, 0.25, 0.8688], ["Ga", "2b", 0.25, 0.75, 0.9281], ["Ga", "4e", 0.25, 0.5605, 0.273], ["Ga", "4f", 0.0097, 0.25, 0.5468]], "relaxed_in": "r²SCAN", "starting_structure": "a guess, made by putting other elements into another crystal's structure, and relaxing or resizing it with learned potentials"}, "ground_state": {"method": "r²SCAN", "program": "dft", "energy_above_hull_meV_per_atom": 15, "magnetic_order": "antiferromagnetic"}, "notes_on_the_results": {"notes": ["By Löwdin's projections, Ga1's p orbital along the axis of Vzz holds 0.59 electrons, and the two across it 0.86 each on average; Ga2's p orbital along the axis of Vzz holds 0.68 electrons, and the two across it 0.92 each on average; Ga3's p orbital along the axis of Vzz holds 0.67 electrons, and the two across it 0.86 each on average. These counts move charge from anions to cations, so they compare only between sites with like neighbours, and to about 0.03 electron. In our tests such counts followed large changes of a gradient, but not always those of about 10%.", "At Zr1, Zr2 and V, a coarser mesh of k-points may change the gradient by up to a quarter, or by 0.04 × 10²¹ V/m² where it is small.", "Where the asymmetry is near 1, Vzz's sign and axis say little.", "The remaining notes are on the crystal's structure and ground state.", "Only some starts reach its moments, and DFT often gives such a metal moments that the real one lacks, so this one's may not be real."]}, "run_times": {"this_property": ["r²SCAN single point with electric field gradients, 2 runs (22 atoms, spin-polarised): 79 s (240 k-points) and 2.4 min (480 k-points) on 16 vCPUs (AMD EPYC).", "r²SCAN single point (22 atoms, 240 k-points, spin-polarised): 1.7 min on 16 vCPUs (AMD EPYC).", "Together these used 85 vCPU-minutes."]}}